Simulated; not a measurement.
{"formula": "Pt2ZnIn", "space_group": "I4/mmm", "property": "relaxed structure and formation energy", "method": {"name": "r²SCAN", "program": "our DFT code", "known_error": "On alloys and other crystals with few anions or none in our tests, it missed measured formation enthalpies by 0.05 eV per atom and volumes by 1.5% on average. Its competing phases and elements may have used any of our builds. Put on one zero, their energies agreed within 0.13 meV per atom in nine of ten, but about one magnetic run in fifty ended in another state."}, "notes": ["A learned potential took the relaxation's first steps, and DFT finished it. No distortion of lower symmetry was looked for, except any that an order of spins or orbitals brings, so the crystal may be unstable against one.", "The values with spin–orbit coupling rest on a further run, with no atom moved. All the others leave it out. In our tests on six compounds, our DFT code and VASP differed by 0.01 eV per atom on average in the coupling's effect on the formation energy.", "The hull is built from a list of measured and predicted phases of these elements, in the same method. Most of those were relaxed by a learned potential and then loosely by DFT, which in a few left the potential's cell as it was.", "In our tests the cohesive energies of 22 transition metals missed by 0.4 eV per atom on average, and a compound carries its elements' errors in proportion.", "The states at the Fermi level are averaged over about 0.1 eV.", "The formation energy is relative to fcc Pt, hcp Zn and tetragonal In.", "Our list of phases has no other structure of this formula, so none was compared."], "structure": {"cell": {"a": 4.102, "c": 7.548}, "sites": [["Pt", "4d", 0, 0.5, 0.25], ["Zn", "2a", 0, 0, 0], ["In", "2b", 0, 0, 0.5]], "relaxed_in": "r²SCAN", "before_relaxation": {"source": "a calculated one from the Alexandria database", "space_group": "I4/mmm", "cell": {"a": 4.18, "c": 7.477}, "sites": [["Pt", "4d", 0, 0.5, 0.25], ["Zn", "2a", 0, 0, 0], ["In", "2b", 0, 0, 0.5]]}}, "values": {"formation_energy_eV_per_atom": -0.544, "energy_above_hull_meV_per_atom": 85, "cohesive_energy_eV_per_atom": 4.35, "band_gap_eV": 0.0, "states_at_fermi_level_per_eV_per_atom": 0.22, "unenhanced_sommerfeld_coefficient_mJ_per_K2_per_mol_of_atoms": 0.52, "density_g_per_cm3": 14.91, "volume_Å3_per_atom": 15.88, "magnetic_order": "none", "formation_energy_with_spin_orbit_eV_per_atom": -0.508, "band_gap_with_spin_orbit_eV": 0.0, "states_at_fermi_level_with_spin_orbit_per_eV_per_atom": 0.23, "dimensions_of_bonding": 3, "is_polar": false, "nearest_neighbours_Å": {"Pt–In": 2.79, "Pt–Zn": 2.79}, "neighbours": {"Pt": "4 Zn at 2.79 Å, 4 In at 2.79 Å and 4 Pt at 2.90 Å [cuboctahedron]", "Zn": "8 Pt at 2.79 Å and 4 In at 2.90 Å [cuboctahedron]", "In": "8 Pt at 2.79 Å and 4 Zn at 2.90 Å [cuboctahedron]"}, "lowest_mixture_of_other_formulas": [{"formula": "PtIn", "space_group": "P6_3/mmc", "share_of_atoms": 0.5, "formation_energy_eV_per_atom": -0.626, "structure_is_from": "OQMD"}, {"formula": "PtZn", "space_group": "P4/mmm", "share_of_atoms": 0.5, "formation_energy_eV_per_atom": -0.632, "structure_is_from": "the Materials Project"}], "energy_above_that_mixture_meV_per_atom": 85}, "notes_on_the_results": {"notes": ["No lower state came from starting with parallel spins."]}, "run_times": {"relaxation_and_ground_state": ["The learned potential PET-MAD, first guess at the structure, which DFT may not use (4 atoms): 10 s on 4 vCPUs (Intel Xeon).", "Our DFT code, r²SCAN single point, 4 runs (4 atoms): from 6 s (128 k-points, spin-polarised) to 10 s (600 k-points, spin-polarised, light settings) on 4 vCPUs (Intel Xeon), summing to 32 s.", "Our DFT code, r²SCAN relaxation (4 atoms, 600 k-points, 6 steps): 12 s on 4 vCPUs (Intel Xeon).", "Our DFT code, r²SCAN relaxation (4 atoms, 3,456 k-points, 5 steps): 12 s on 16 vCPUs (Intel Xeon).", "Our DFT code, r²SCAN single point with band energies (4 atoms, 800 k-points, bands at 301 k-points): 17 s on 4 vCPUs (Intel Xeon).", "Our DFT code, r²SCAN single point with density of states (4 atoms, 14×14×14 k-mesh): 22 s on 4 vCPUs (Intel Xeon).", "Our DFT code, r²SCAN+SOC single point with density of states (4 atoms, 14×14×14 k-mesh): 14 s on 16 vCPUs (Intel Xeon).", "Together these used 13 vCPU-minutes."]}}